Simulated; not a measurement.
{"formula": "HfZrTa2Si2", "space_group": "I4mm", "property": "optical response and colour of a metal", "method": {"name": "r²SCAN", "program": "dft", "known_error": "In our tests on 21 metals, its reflectance near 633 nm missed the measured one by 4 percentage points in the median, but by 19 to 28 in copper, TiN and AuAl₂, and in an earlier test by 38 in VN."}, "notes": ["The spectrum is that of independent particles, without local fields or spin–orbit coupling. The free electrons' damping isn't calculated, but taken as 0.1 eV. The transitions between bands are smeared by 0.1 eV, and their lifetimes, which would smooth peaks and dips, are left out.", "A reflectance is a flat surface's at normal incidence, and the colour is that of its mirror reflection in daylight. They and ε are means over polarisations. The film is free-standing and has that mean ε, and the sunlight is AM1.5G. The sphere is far smaller than the wavelength, and a value for a range is a mean over photon energy.", "The lowest plasmon is taken as the first energy at which ε₁ rises through zero with an ε₂ under 2, or under 5 if that zero is sharp. The strongest peak of energy loss can lie far higher. Over 8 eV ε₁ often grazes zero, so the plasmon can be many eV wide, and another zero could have counted. Its energy hasn't been tested against measurement."], "values": {"unscreened_plasma_energy_of_free_electrons_eV": 4.31, "least_unscreened_plasma_energy_over_polarisations_eV": 3.67, "polarisation_of_plasmon_and_onset": "across c", "lowest_plasmon_eV": 18.84, "interband_onset_eV": null, "reflectance_percent": {"450 nm": 50, "550 nm": 53, "633 nm": 54, "650 nm": 54}, "permittivity_at_633_nm": {"ε1": 1.7, "ε2": 22}, "interband_ε2": {"0.5 eV": 40, "0.75 eV": 30, "1 eV": 31, "1.25 eV": 29, "1.5 eV": 27, "2 eV": 21, "3 eV": 14, "5 eV": 11}, "colour_CIELAB": {"L*": 78, "a*": -2, "b*": 3, "C*": 4}, "sunlight_absorbed_by_an_opaque_piece_percent": 44, "daylight_through_a_10_nm_film_percent": 22, "width_of_hyperbolic_range_eV": 0.0, "absorption_of_a_small_sphere_in_water_um2_per_um3": {"400 to 700 nm": 14, "700 to 1350 nm": 4.8}, "mean_interband_ε2_from_800_to_2500_nm": 31}, "structure": {"cell": {"a": 3.832, "c": 14.652}, "sites": [["Hf", "2a", 0, 0, 0], ["Zr", "2a", 0, 0, 0.3551], ["Ta", "4b", 0, 0.5, 0.1768], ["Si", "2a", 0, 0, 0.5442], ["Si", "2a", 0, 0, 0.8102]], "relaxed_in": "r²SCAN", "starting_structure": "a calculated one from the Open Quantum Materials Database"}, "ground_state": {"method": "r²SCAN", "program": "dft", "energy_above_hull_meV_per_atom": 30, "magnetic_order": "none"}, "notes_on_the_results": {"notes": ["The free electrons' plasma energy is 4.31 eV (4.6 across c and 3.7 along c). The plasmon is given for light polarised across c, where the crystal conducts best. That polarisation's ε₁ first rises through zero at 1.26 eV, but with an ε₂ of 30 that is too damped to count as a plasmon. The lowest zero that is sharp, or has little loss, is the plasmon at 18.84 eV.", "For light polarised across c, the ε₂ of the transitions between bands is already over 1 at 0.3 eV, the lowest energy that is looked at, so no onset is given. A clear window, in which it stays under 1 just above the plasmon, is looked for only where the plasmon lies under 5 eV.", "At 633 nm, depending on the polarisation, it reflects 52% across c and 57% along c, a contrast of 5 points.", "The absorption of a small sphere of it in water has no strong, clear peak between 0.5 and 5 eV, but rises to 43 μm² per μm³ by 5 eV. The sphere's plasmon needs ε₁ near −3.5 and a small ε₂.", "From 5.13 eV to 7.75 eV, ε₁ is negative for one polarisation and positive for another, and that is the widest of several such stretches. But to count as hyperbolic it has to be larger in size than ε₂ in both, and no such range is 0.05 eV wide. Within that stretch it comes nearest at 7.06 eV, where ε is −2.8 + 9.2i across c and 2.6 + 8.5i along c."]}, "run_times": {"this_property": ["r²SCAN single point with independent-particle optics (6 atoms, 512 k-points, 90 bands, k·p interpolation between the k-points): 77 s on 4 vCPUs (AMD EPYC)."]}}